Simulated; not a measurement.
{"formula": "Ag2CuFeF7", "space_group": "C2/c", "property": "effective masses", "method": {"name": "r²SCAN+U without spin–orbit coupling or phonons, as the bare bands' conductivity masses, averaged over each edge's carriers at 300 K", "program": "The DFT code and BoltzTraP2 26.3.1"}, "notes": ["A carrier's mass is the harmonic mean over directions.", "The distance to the next band is the least at one k-point, among the states within 0.1 eV of the edge.", "The moments are held in their order, which a real crystal may have lost at 300 K. Another order, even of nearly the same energy, can halve or double a heavy mass.", "These masses can depend strongly on the U, and with the same U two codes differed by a quarter in one of our tests. Real carriers in such a crystal may hop as small polarons, which are left out.", "Coordinates of k are in the reciprocal axes of the conventional cell.", "The remaining notes are on the crystal's structure and ground state.", "r²SCAN+U can choose the wrong magnetic order, or give one to a crystal that really has none."], "caution": "Some of these results are doubtful; see the notes after them.", "values": {"electron_mass_mₑ": 14, "electron_masses_by_direction_mₑ": {"along b": 9.8, "at 4° from a": 10, "at 4° from the normal to the ab plane": 46}, "electron_density_of_states_mass_mₑ": 16, "effective_density_of_conduction_states_at_300_K_per_cm3": 1.6e+21, "conduction_bottom_at": "zone-boundary point k = (0.5, 0.5, 0)", "distance_to_the_next_conduction_band_of_its_spin_eV": 0.29, "hole_mass_mₑ": 13, "hole_masses_by_direction_mₑ": {"along b": 7.4, "at 2° from a": 15, "at 2° from the normal to the ab plane": 42}, "hole_density_of_states_mass_mₑ": 17, "effective_density_of_valence_states_at_300_K_per_cm3": 1.7e+21, "valence_top_at": "Γ", "distance_to_the_next_valence_band_of_its_spin_eV": 0.0}, "structure": {"cell": {"a": 12.566, "b": 7.474, "c": 7.552, "beta": 124.05}, "sites": [["Ag", "4a", 0, 0, 0], ["Ag", "4c", 0.25, 0.25, 0], ["Cu", "4d", 0.25, 0.25, 0.5], ["Fe", "4b", 0, 0.5, 0], ["F", "4e", 0, 0.5697, 0.25], ["F", "8f", 0.1156, 0.3073, 0.149], ["F", "8f", 0.1419, 0.3364, 0.5943], ["F", "8f", 0.1577, 0.0316, 0.4231]], "relaxed_in": "r²SCAN+U (U = 2.5 eV on Fe)", "starting_structure": "a guess, made by putting other elements into another crystal's structure, and relaxing or resizing it with learned potentials"}, "ground_state": {"method": "r²SCAN+U", "program": "dft", "energy_above_hull_meV_per_atom": 7, "magnetic_order": "antiferromagnetic"}, "notes_on_the_results": {"notes": ["HSE06 puts the conduction bottom at zone-boundary point k = (1, 0, −0.5), so the electrons' masses may differ from these.", "HSE06 puts the valence top at zone-boundary point k = (0, 0, 0.5), so the holes' masses may differ from these.", "The gap of these bands, 1.36 eV, is well under HSE06's, 3.08, but HSE06 can overstate the gaps of such compounds, so either may be the nearer.", "The remaining notes are on the crystal's structure and ground state.", "The crystal's relaxation began in space group Imma with 22 atoms in the primitive cell, and didn't keep that symmetry.", "The crystal has moments on Cu, which has no U, and in our tests on such compounds the gap in r²SCAN+U was typically a third of HSE06's."], "on_the_method": {"known_error": "We have no test on magnets or on bands as narrow as its electrons' and holes', whose masses depend strongly on the functional and the U, and whose real carriers often hop as small polarons."}}, "run_times": {"this_property": ["r²SCAN+U single point with band energies, 5 runs (22 atoms, 5×5×5 k-mesh, spin-polarised): from 34 s (bands at 1 k-point) to 91 s (bands at 320 k-points) on 16 vCPUs (AMD EPYC), summing to 5.4 min.", "BoltzTraP2, band interpolation and Boltzmann transport (22 atoms, 16 bands, 365 irreducible k-points): 6 s on 4 vCPUs (AMD EPYC).", "Together these used 86 vCPU-minutes."]}}